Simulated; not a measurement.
{"formula": "VRh2Pt8", "space_group": "C2/m", "property": "Bader charges", "method": {"name": "r²SCAN, with Bader's analysis of the density", "program": "our DFT code", "known_error": "In our tests on over 100 crystals, our DFT code's and VASP's mean charges of an element differed by 0.01 e in the median, and by about 0.3 e at most, in perchlorates, where our DFT code's match a calculation with all the electrons."}, "notes": ["Sites are numbered by element in the order of the structure's list, and are given only where an element's atoms differ by 0.05 e or more.", "A Bader charge is not an oxidation state: in a salt it's usually smaller, and in an alloy it also counts how the atoms share the space.", "Our own script averages the atoms' charges, and gives any maximum of the density on a bond between two like atoms of a non-metal or metalloid to those atoms.", "Electrons between the atoms, as in an electride, count as an atom's unless the density has a maximum there.", "The values leave out spin–orbit coupling.", "The remaining notes are on the crystal's structure and ground state.", "r²SCAN can give a metal moments that are too large, or that the real one lacks, and can choose the wrong order."], "values": {"mean_charges_e": {"V": 1.46, "Rh": 0.22, "Pt": -0.24}, "charges_of_unlike_sites_e": {"Pt1": -0.21, "Pt2": -0.21, "Pt3": -0.28, "Pt4": -0.25}, "mean_basin_volumes_Å3": {"V": 8.8, "Rh": 13.7, "Pt": 15.9}}, "structure": {"cell": {"a": 14.054, "b": 3.889, "c": 6.187, "beta": 105.53}, "sites": [["V", "2a", 0, 0, 0], ["Rh", "4i", 0.276, 0, 0.3715], ["Pt", "4i", 0.0912, 0, 0.4415], ["Pt", "4i", 0.1808, 0, 0.9123], ["Pt", "4i", 0.3666, 0, 0.822], ["Pt", "4i", 0.4543, 0, 0.2683]], "relaxed_in": "r²SCAN", "starting_structure": "a calculated one from the Alexandria database"}, "ground_state": {"method": "r²SCAN", "program": "our DFT code", "energy_above_hull_meV_per_atom": 21, "magnetic_order": "ferrimagnetic"}, "run_times": {"this_property": ["Our DFT code, r²SCAN single point with Bader charges (11 atoms, 600 k-points, spin-polarised): 81 s on 16 vCPUs (AMD EPYC)."]}}